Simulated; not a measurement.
{"material": "amorphous SiO₂/largely crystalline HfO₂ with an oxide layer of 75% Ga and 25% La", "family": "dipole layers between amorphous silica and largely crystalline hafnia", "design": {"dopant": "Ga", "codopant": "La", "share": 25}, "added_cations_1e14_per_cm2": {"Ga": 5.44, "La": 1.81}, "method": "Learned potentials made this structure. NEP89 quenched the two films, and PET-MAD relaxed them, and then, with every mass set to 25 u, melted the middle of the stack at 5000 K, held it at 3200 K for 4.5 ps, cooled it to 1400 K in 9 ps and then to 100 K, and relaxed it. r²SCAN at 500 eV (PAW, Γ point, dipole correction) then relaxed it for up to 12 steps, towards 0.12 eV/Å. Atoms tagged 0 stayed where the potentials put them, and those tagged 2 moved as one body. The undoped stacks' and crystalline oxides' values were calculated beforehand in the DFT code, with the same PAW files. A threshold shift is the vacuum step of a blank, which is the same stack with a layer of HfO₂, less this stack's.", "check_against_measurements": "This method missed its check: for six elements, differences between mean shifts were 0.32 V off, where 0.25 was allowed and predicting no change gives 0.44. That supports a large change's direction, and not its size. The other quantities are unchecked. No measured shift was compared for Ga.", "limits": "There is no silicon channel, gate metal or fixed charge, and the layer was put at the interface by hand. The potentials have no explicit long-range electrostatics. PET-MAD's energies favour large dipoles more than r²SCAN's do, so it probably exaggerates differences between layers. The slab's free faces can set its gap. The melt's height is fixed by an assumed volume for each oxide, which the added thickness mostly repeats.", "note": "This is one small glass. Its step scatters from glass to glass by 0.6 to 1.2 V, depending on the layer, so only the mean of many is a prediction. A state's shares are as the DFT code divides it among the atoms, and another division would give other shares.", "zero_of_the_shifts": "The blank only adds HfO₂ to HfO₂, which should shift nothing, yet its vacuum step lies 0.26 ± 0.05 V from that of the stack with no layer, for an unknown cause. So the zero of these shifts is unsure by about that much, and those from the blank were mostly more negative than the measured ones. This layer's mean shift is negative from the blank and positive from the stack with no layer, so the calculation doesn't show which way it moves a threshold.", "threshold_shift_of_all_cells_V": {"mean": -0.151, "standard_error": 0.07, "cells": 128, "mean_from_the_stack_with_no_layer": 0.114}, "r2SCAN": {"vacuum_step_hafnia_less_silica_eV": -0.79, "slab_gap_eV": 3.947, "highest_filled_state_shares": {"O": 0.95, "Si": 0.01, "Hf": 0.03, "Ga": 0.01, "La": 0.0}, "lowest_empty_state_shares": {"O": 0.54, "Si": 0.06, "Hf": 0.11, "Ga": 0.25, "La": 0.05}, "threshold_shift_V": -1.213, "largest_force_left_eV_per_angstrom": 0.053, "dopants": {"Ga": {"effective_coordination_number": 4.06, "oxygen_bond_angstrom": 1.867, "share_of_its_oxygens_on_Si": 0.5, "share_of_its_oxygens_on_Hf": 0.45}, "La": {"effective_coordination_number": 6.14, "oxygen_bond_angstrom": 2.445, "share_of_its_oxygens_on_Si": 0.43, "share_of_its_oxygens_on_Hf": 0.64}}, "Si_O_Si_bridges": 42, "oxygens_on_one_Si": 12, "O_O_bonds": 0}, "structure_from_the_learned_potentials": {"cell_angstrom": [10.5, 10.5, 30.0], "elements": "O O Si O Si Si Si O O O O Si O O O O O O O Si O Si O Si O Si Si O O Si O Si O O O O O Si O O Si O Si Si O O Si O O O O Si Si O O O Si O Si O O O O O O O O Si O Si Si O Hf O O Hf O Hf O O Hf O Hf O O O O O Hf Hf O O Hf O O O O Hf O O Hf O O O O O O O Hf Hf O O O O Hf O Hf O Hf Hf O O Hf Hf Hf O O Hf O O Hf O Hf O O O O Hf O Hf O O O O Ga O La O O O Ga La O O O O O O Ga Ga O Ga O Ga", "tags": "01110001101101101001010101101101101111000100010111111011000110001001110122111111122221211221121121211211112212212122222112221121222221112211212111111111111111111111", "positions_angstrom": [[1.367, 3.552, 9.531], [1.026, 5.39, 11.086], [6.693, 5.163, 10.061], [1.451, 0.083, 14.754], [2.68, 0.043, 7.736], [1.785, 3.06, 8.034], [7.221, 2.867, 6.419], [4.691, 6.778, 13.196], [6.725, 8.81, 12.024], [1.906, 1.447, 7.968], [6.948, 0.912, 11.627], [4.454, 6.603, 11.589], [5.672, 4.278, 9.123], [3.371, 8.176, 15.106], [7.563, 5.452, 13.93], [3.459, 10.0, 9.082], [10.16, 8.615, 14.781], [0.466, 3.497, 7.109], [2.461, 7.602, 9.061], [2.052, 1.439, 15.432], [6.526, 1.433, 6.018], [4.633, 7.268, 14.767], [8.234, 2.994, 7.772], [7.391, 9.93, 11.103], [9.153, 5.465, 7.042], [4.211, 4.422, 15.528], [8.14, 0.686, 15.28], [6.089, 9.77, 7.252], [8.982, 9.781, 11.43], [6.509, 1.644, 13.0], [8.081, 5.749, 9.36], [10.37, 8.991, 11.313], [9.399, 0.484, 14.261], [5.876, 3.805, 6.632], [0.953, 2.096, 16.411], [0.988, 6.039, 13.616], [5.887, 6.322, 10.868], [2.222, 4.365, 10.775], [10.291, 7.312, 8.355], [7.688, 7.738, 7.83], [4.943, 3.433, 7.943], [8.285, 2.017, 16.249], [8.811, 6.591, 8.163], [9.366, 3.856, 6.889], [3.839, 0.305, 6.588], [3.839, 8.063, 11.167], [5.399, 0.698, 6.984], [4.918, 1.955, 12.87], [10.033, 7.41, 11.798], [4.199, 4.174, 13.902], [3.512, 5.409, 10.939], [0.129, 5.918, 12.28], [7.92, 4.352, 12.739], [5.242, 8.067, 9.042], [7.177, 4.258, 11.313], [4.901, 4.036, 20.928], [3.756, 8.474, 9.613], [8.5, 3.417, 5.5], [6.584, 8.789, 8.42], [2.462, 2.314, 14.126], [9.447, 4.808, 12.435], [1.533, 9.385, 7.439], [3.312, 3.668, 7.733], [7.314, 9.8, 9.468], [6.804, 0.714, 14.336], [0.505, 9.265, 9.832], [5.182, 1.82, 8.175], [0.191, 9.956, 14.061], [7.524, 2.897, 13.344], [3.596, 2.88, 13.138], [1.046, 8.33, 8.618], [0.69, 9.658, 12.536], [8.361, 9.596, 22.966], [4.863, 0.532, 24.493], [6.043, 8.074, 15.154], [1.338, 10.451, 19.066], [1.316, 6.788, 20.352], [6.563, 2.567, 20.459], [8.326, 9.334, 20.785], [5.06, 9.328, 20.735], [10.143, 2.62, 20.336], [10.108, 5.464, 22.684], [1.356, 4.345, 22.97], [3.111, 0.208, 22.681], [3.109, 5.456, 22.675], [1.054, 6.624, 16.525], [10.111, 0.214, 22.673], [10.076, 4.382, 15.579], [4.88, 5.285, 19.322], [6.611, 6.932, 24.066], [1.359, 0.53, 24.494], [5.174, 3.372, 16.286], [4.709, 0.002, 19.08], [1.356, 2.973, 24.444], [6.455, 3.842, 18.916], [10.054, 1.112, 18.738], [4.856, 2.974, 24.448], [8.278, 5.26, 19.055], [3.108, 2.93, 22.488], [6.57, 6.396, 18.833], [8.348, 0.045, 19.122], [8.358, 5.784, 24.5], [4.88, 1.504, 20.548], [3.392, 3.898, 18.878], [3.044, 1.154, 18.858], [3.08, 9.241, 19.125], [10.109, 8.187, 22.487], [6.61, 8.185, 22.483], [6.635, 7.858, 20.369], [10.11, 6.934, 24.072], [4.86, 5.783, 24.489], [3.422, 6.541, 18.746], [10.111, 2.938, 22.486], [8.306, 1.491, 20.56], [3.111, 6.929, 24.063], [3.11, 8.182, 22.479], [10.112, 1.681, 24.068], [6.612, 0.213, 22.676], [6.611, 1.679, 24.071], [3.048, 2.617, 20.363], [1.395, 9.374, 17.174], [8.361, 0.531, 24.494], [1.36, 9.596, 22.965], [3.11, 1.679, 24.072], [10.075, 7.822, 20.342], [4.903, 6.744, 20.776], [8.36, 8.226, 24.439], [3.098, 7.754, 20.385], [4.859, 8.224, 24.437], [8.362, 2.972, 24.442], [4.86, 4.341, 22.969], [6.611, 5.46, 22.678], [8.36, 4.348, 22.971], [1.139, 9.317, 20.767], [8.563, 7.101, 16.036], [8.354, 6.736, 20.625], [1.362, 8.224, 24.438], [4.861, 9.595, 22.965], [9.878, 9.081, 18.687], [10.257, 8.023, 16.837], [1.362, 5.783, 24.495], [1.295, 1.468, 20.561], [6.605, 2.934, 22.49], [9.809, 6.544, 18.541], [6.662, 2.918, 17.236], [6.874, 9.062, 18.645], [1.505, 5.236, 18.487], [1.299, 3.964, 20.728], [4.791, 9.532, 17.232], [9.91, 3.715, 18.541], [1.195, 5.312, 15.238], [7.921, 7.949, 13.73], [7.829, 4.446, 17.052], [2.638, 4.456, 16.006], [3.337, 0.824, 16.143], [4.773, 5.941, 15.708], [7.976, 9.906, 16.292], [6.62, 1.288, 18.483], [6.438, 8.925, 16.79], [8.444, 5.336, 15.616], [2.753, 3.188, 11.772], [9.898, 2.934, 16.806], [8.399, 4.063, 20.742], [3.093, 9.496, 16.338]]}, "structure_after_r2SCAN": {"cell_angstrom": [10.5, 10.5, 30.0], "elements": "O O Si O Si Si Si O O O O Si O O O O O O O Si O Si O Si O Si Si O O Si O Si O O O O O Si O O Si O Si Si O O Si O O O O Si Si O O O Si O Si O O O O O O O O Si O Si Si O Hf O O Hf O Hf O O Hf O Hf O O O O O Hf Hf O O Hf O O O O Hf O O Hf O O O O O O O Hf Hf O O O O Hf O Hf O Hf Hf O O Hf Hf Hf O O Hf O O Hf O Hf O O O O Hf O Hf O O O O Ga O La O O O Ga La O O O O O O Ga Ga O Ga O Ga", "tags": "01110001101101101001010101101101101111000100010111111011000110001001110122111111122221211221121121211211112212212122222112221121222221112211212111111111111111111111", "positions_angstrom": [[1.367, 3.552, 9.531], [1.033, 5.419, 11.027], [6.7, 5.142, 10.046], [1.316, 0.029, 14.681], [2.68, 0.043, 7.736], [1.785, 3.06, 8.034], [7.221, 2.867, 6.419], [4.622, 6.656, 13.125], [6.61, 8.83, 11.982], [1.906, 1.447, 7.968], [6.927, 0.919, 11.559], [4.437, 6.559, 11.526], [5.672, 4.278, 9.123], [3.23, 8.108, 14.913], [7.5, 5.377, 13.799], [3.459, 10.0, 9.082], [10.046, 8.508, 14.687], [0.466, 3.497, 7.109], [2.461, 7.602, 9.061], [1.946, 1.383, 15.335], [6.526, 1.433, 6.018], [4.5, 7.184, 14.667], [8.234, 2.994, 7.772], [7.346, 9.923, 11.091], [9.153, 5.465, 7.042], [4.076, 4.348, 15.436], [8.0, 0.538, 15.18], [6.089, 9.77, 7.252], [8.92, 9.697, 11.432], [6.435, 1.6, 12.938], [8.081, 5.749, 9.36], [10.312, 8.928, 11.276], [9.261, 0.356, 14.164], [5.876, 3.805, 6.632], [0.836, 2.041, 16.299], [0.874, 6.003, 13.552], [5.903, 6.3, 10.855], [2.211, 4.368, 10.741], [10.291, 7.312, 8.355], [7.688, 7.738, 7.83], [4.943, 3.433, 7.943], [8.143, 1.869, 16.13], [8.811, 6.591, 8.163], [9.366, 3.856, 6.889], [3.839, 0.305, 6.588], [3.832, 8.037, 11.153], [5.399, 0.698, 6.984], [4.852, 1.908, 12.779], [9.942, 7.339, 11.694], [4.106, 4.114, 13.815], [3.516, 5.383, 10.831], [0.062, 5.865, 12.194], [7.896, 4.258, 12.66], [5.242, 8.067, 9.042], [7.156, 4.165, 11.238], [4.705, 3.728, 20.747], [3.756, 8.474, 9.613], [8.5, 3.417, 5.5], [6.584, 8.789, 8.42], [2.359, 2.232, 14.01], [9.42, 4.708, 12.321], [1.533, 9.385, 7.439], [3.312, 3.668, 7.733], [7.314, 9.8, 9.468], [6.67, 0.626, 14.244], [0.505, 9.265, 9.832], [5.182, 1.82, 8.175], [0.078, 9.859, 13.998], [7.475, 2.825, 13.298], [3.522, 2.811, 13.068], [1.046, 8.33, 8.618], [0.636, 9.559, 12.498], [8.152, 9.259, 22.793], [4.654, 0.194, 24.32], [5.917, 7.97, 15.022], [1.139, 10.181, 18.938], [1.116, 6.503, 20.19], [6.374, 2.288, 20.281], [8.134, 9.031, 20.61], [4.844, 9.012, 20.566], [9.941, 2.331, 20.176], [9.9, 5.127, 22.511], [1.148, 4.008, 22.797], [2.902, -0.129, 22.508], [2.9, 5.118, 22.502], [0.915, 6.46, 16.426], [9.902, -0.124, 22.5], [9.928, 4.258, 15.44], [4.685, 5.016, 19.16], [6.402, 6.594, 23.893], [1.15, 0.193, 24.321], [5.023, 3.288, 16.189], [4.49, -0.273, 18.936], [1.148, 2.635, 24.271], [6.291, 3.603, 18.761], [9.861, 0.865, 18.578], [4.647, 2.636, 24.275], [8.09, 5.016, 18.926], [2.9, 2.592, 22.315], [6.371, 6.144, 18.678], [8.163, -0.208, 18.961], [8.149, 5.446, 24.327], [4.696, 1.212, 20.368], [3.198, 3.621, 18.715], [2.835, 0.88, 18.699], [2.879, 8.964, 18.959], [9.901, 7.85, 22.314], [6.401, 7.848, 22.31], [6.432, 7.574, 20.204], [9.902, 6.597, 23.899], [4.651, 5.445, 24.316], [3.23, 6.271, 18.59], [9.902, 2.6, 22.313], [8.106, 1.19, 20.413], [2.902, 6.591, 23.89], [2.901, 7.844, 22.306], [9.903, 1.343, 23.895], [6.403, -0.125, 22.503], [6.402, 1.341, 23.898], [2.854, 2.334, 20.187], [1.232, 9.237, 16.996], [8.152, 0.193, 24.321], [1.151, 9.258, 22.792], [2.902, 1.341, 23.899], [9.871, 7.537, 20.182], [4.704, 6.44, 20.624], [8.151, 7.888, 24.266], [2.905, 7.469, 20.216], [4.65, 7.886, 24.264], [8.153, 2.635, 24.269], [4.651, 4.003, 22.796], [6.402, 5.123, 22.505], [8.152, 4.01, 22.798], [0.948, 9.009, 20.616], [8.417, 6.985, 15.897], [8.15, 6.44, 20.481], [1.154, 7.887, 24.265], [4.653, 9.257, 22.792], [9.724, 8.844, 18.543], [10.122, 7.851, 16.706], [1.153, 5.446, 24.322], [1.094, 1.176, 20.412], [6.396, 2.596, 22.318], [9.606, 6.302, 18.386], [6.512, 2.735, 17.086], [6.678, 8.824, 18.49], [1.306, 4.97, 18.357], [1.095, 3.664, 20.556], [4.612, 9.373, 17.058], [9.697, 3.479, 18.4], [1.058, 5.178, 15.126], [7.819, 7.856, 13.615], [7.663, 4.284, 16.895], [2.502, 4.332, 15.883], [3.231, 0.743, 16.016], [4.604, 5.875, 15.635], [7.823, 9.76, 16.181], [6.469, 1.067, 18.303], [6.271, 8.777, 16.656], [8.304, 5.222, 15.512], [2.712, 3.169, 11.704], [9.733, 2.796, 16.646], [8.19, 3.758, 20.587], [2.922, 9.416, 16.152]]}, "run_times": ["melt and quench of 2 cells with the learned potential PET-MAD, 64 runs (164 atoms): 2,254 to 5,695 s each on 4 vCPUs (AMD EPYC, Intel Xeon).", "r²SCAN relaxation, 128 runs (164 atoms): 129 to 1,368 s each on 16 vCPUs (AMD EPYC, Intel Xeon).", "HSE06 single point, 4 runs (164 atoms): 398 to 776 s each on 16 vCPUs (AMD EPYC)."]}